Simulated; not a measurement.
{"formula": "TiMo2C2", "space_group": "C2/c", "property": "optical response and colour of a metal", "method": {"name": "r²SCAN", "program": "dft", "known_error": "In our tests on 21 metals, its reflectance near 633 nm missed the measured one by 4 percentage points in the median, but by 19 to 28 in copper, TiN and AuAl₂, and in an earlier test by 38 in VN."}, "notes": ["The spectrum is that of independent particles, without local fields or spin–orbit coupling. The free electrons' damping isn't calculated, but taken as 0.1 eV. The transitions between bands are smeared by 0.1 eV, and their lifetimes, which would smooth peaks and dips, are left out.", "A reflectance is a flat surface's at normal incidence, and the colour is that of its mirror reflection in daylight. They and ε are means over polarisations. The film is free-standing and has that mean ε, and the sunlight is AM1.5G. The sphere is far smaller than the wavelength, and a value for a range is a mean over photon energy.", "The lowest plasmon is taken as the first energy at which ε₁ rises through zero with an ε₂ under 2, or under 5 if that zero is sharp. The strongest peak of energy loss can lie far higher. Over 8 eV ε₁ often grazes zero, so the plasmon can be many eV wide, and another zero could have counted. Its energy hasn't been tested against measurement."], "values": {"unscreened_plasma_energy_of_free_electrons_eV": 3.75, "least_unscreened_plasma_energy_over_polarisations_eV": 3.38, "polarisation_of_plasmon_and_onset": "in the direction in which the crystal conducts best", "lowest_plasmon_eV": 23.82, "interband_onset_eV": null, "reflectance_percent": {"450 nm": 51, "550 nm": 54, "633 nm": 55, "650 nm": 56}, "permittivity_at_633_nm": {"ε1": 2.5, "ε2": 24}, "interband_ε2": {"0.5 eV": 58, "0.75 eV": 50, "1 eV": 39, "1.25 eV": 37, "1.5 eV": 31, "2 eV": 23, "3 eV": 18, "5 eV": 11}, "colour_CIELAB": {"L*": 78, "a*": 0, "b*": 3, "C*": 3}, "sunlight_absorbed_by_an_opaque_piece_percent": 42, "daylight_through_a_10_nm_film_percent": 20, "width_of_hyperbolic_range_eV": 0.0, "absorption_of_a_small_sphere_in_water_um2_per_um3": {"400 to 700 nm": 12, "700 to 1350 nm": 4.2}, "mean_interband_ε2_from_800_to_2500_nm": 42}, "structure": {"cell": {"a": 5.291, "b": 8.955, "c": 5.257, "beta": 110.03}, "sites": [["Ti", "4e", 0, 0.0796, 0.25], ["Mo", "4e", 0, 0.4257, 0.25], ["Mo", "4e", 0, 0.7495, 0.25], ["C", "8f", 0.2453, 0.0808, 0.9975]], "relaxed_in": "r²SCAN", "starting_structure": "a calculated one from the Alexandria database"}, "ground_state": {"method": "r²SCAN", "program": "dft", "energy_above_hull_meV_per_atom": 105, "magnetic_order": "none"}, "notes_on_the_results": {"notes": ["The DFT code found the electrons' ground state again for the spectrum, with its own PAW datasets, at the structure that an earlier build had relaxed. The spectrum's ε₁ includes, at each photon energy, the part from the empty bands above those that are summed, and from the atoms' cores where their datasets allow that.", "The free electrons' plasma energy is 3.75 eV (4.3 at 48° from c, 3.5 along b and 3.4 at 28° from a). The plasmon is given for light polarised in the direction in which the crystal conducts best. That polarisation's ε₁ first rises through zero at 1.10 eV, but with an ε₂ of 43 that is too damped to count as a plasmon. The lowest zero that is sharp, or has little loss, is the plasmon at 23.82 eV.", "For light polarised in the direction in which the crystal conducts best, the ε₂ of the transitions between bands is already over 1 at 0.3 eV, the lowest energy that is looked at, so no onset is given. A clear window, in which it stays under 1 just above the plasmon, is looked for only where the plasmon lies under 5 eV.", "At 633 nm, by axis, ε is −3.4 + 23i at 51° from a, 3.2 + 24i along b and 7.7 + 24i at 31° from c. Depending on the polarisation, the reflectance runs from 53 to 58%, a contrast of 5 points.", "The absorption of a small sphere of it in water has no strong, clear peak between 0.5 and 5 eV, but rises to 43 μm² per μm³ by 5 eV. The sphere's plasmon needs ε₁ near −3.5 and a small ε₂.", "From 0.61 eV to 2.19 eV, ε₁ is negative for one polarisation and positive for another, and that is the widest of several such stretches. But to count as hyperbolic it has to be larger in size than ε₂ in both, and no such range is 0.05 eV wide. Within that stretch it comes nearest at 1.59 eV, where ε is −6.2 + 31i at 41° from a and 5.3 + 26i at 21° from c.", "The remaining notes are on the crystal's structure and ground state.", "The crystal lies 105 meV per atom above another structure of this formula, one from our own calculations in space group P-3m1."]}, "run_times": {"this_property": ["r²SCAN single point with independent-particle optics (10 atoms, 512 k-points, 70 empty bands, k·p interpolation between the k-points): 44 s on 16 vCPUs (Intel Xeon)."]}}